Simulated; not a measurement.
{"formula": "Ag2Co2GeO6", "space_group": "C2/m", "property": "orbital make-up of the electronic states", "method": {"name": "r²SCAN+U (U = 2.3 eV on Co), with Löwdin's projections of the states", "program": "our DFT code", "known_error": "In our tests on eleven compounds of Cr to Ni, VASP's U, which acts on other orbitals than our DFT code's, gave the d states 1 to 9 points more of the valence edge, in one made the lowest empty state another band's, and moved the d states' centre up by up to 0.4 eV and the anion's p down by up to 0.6 in the five where those were compared, while another choice of orbitals often changes a share by 10 to 60% of itself."}, "notes": ["Our DFT code projects the states on free atoms' orbitals, made orthogonal by Löwdin's method, and our own script averages over energy, so counts and shares are approximate.", "A shell's centre is the mean energy of the middle 80% of its filled states, over all its element's atoms, and its marks are the means around their 10% and 90% points. Its count includes its share of the bonds, so a formally empty shell has one too.", "What a shell has below the lowest energy that is counted, as in the 2s bands of N, O and F, is left out, so its count can be short.", "Energies are from the valence-band top, and states are counted down to −12 eV, or −17 for Ge 4s. A shell may have gaps between its marks, so its centre is a mean and needn't be a level. Weight in a distant band can pull a mark far out, and the centre too.", "The U lowers the filled states of the shell that it acts on and raises the empty ones, so these figures depend on its size.", "The shares of the highest filled and the lowest empty state are means over any states that are degenerate with them. Those within 0.3 eV can differ, since a flatter band nearby can outweigh that state.", "The remaining notes are on the crystal's structure and ground state.", "r²SCAN+U puts Cu's and Ag's filled d levels too high, so such a compound's gap is typically 0.8 to 1.5 eV too narrow, and can close."], "caution": "Some of these results are doubtful; see the notes after them.", "structure": {"cell": {"a": 4.937, "b": 8.486, "c": 6.372, "beta": 112.97}, "sites": [["Ag", "4g", 0, 0.3276, 0], ["Co", "4h", 0, 0.3331, 0.5], ["Ge", "2c", 0, 0, 0.5], ["O", "4i", 0.4123, 0, 0.6686], ["O", "8j", 0.0814, 0.1674, 0.3322]], "relaxed_in": "r²SCAN+U (U = 2.3 eV on Co)", "starting_structure": "a calculated one from the Alexandria database"}, "values": {"filled_shells": {"Ag 4d": {"electrons_per_atom": 9.9, "centre_eV": -2.16, "lower_mark_eV": -3.8, "upper_mark_eV": -0.8}, "Co 3d": {"electrons_per_atom": 7.2, "centre_eV": -2.19, "lower_mark_eV": -5.2, "upper_mark_eV": -0.8}, "Ge 4s": {"electrons_per_atom": 0.6, "centre_eV": -7.74, "lower_mark_eV": -8.5, "upper_mark_eV": -2.6}, "Ge 4p": {"electrons_per_atom": 0.9, "centre_eV": -5.47, "lower_mark_eV": -6.6, "upper_mark_eV": -2.0}, "O 2p": {"electrons_per_atom": 5.0, "centre_eV": -3.7, "lower_mark_eV": -6.4, "upper_mark_eV": -1.0}}, "shares_within_0.3_eV_of_the_valence_band_top_percent": {"O 2p": 45, "Ag 4d": 36, "Co 3d": 15, "the rest": 3}, "shares_within_0.3_eV_of_the_conduction_band_bottom_percent": {"O 2p": 12, "Ag 4d": 6, "Ge 4s": 5, "Co 3d": 1, "the rest": 76}, "shares_of_the_highest_filled_state_percent": {"O 2p": 48, "Ag 4d": 35, "Co 3d": 14, "the rest": 3}, "shares_of_the_lowest_empty_state_percent": {"O 2p": 9, "Ag 4d": 6, "Ge 4s": 5, "the rest": 80}}, "ground_state": {"method": "r²SCAN+U", "program": "our DFT code", "energy_above_hull_meV_per_atom": 69, "magnetic_order": "none"}, "notes_on_the_results": {"notes": ["The rest of the states lies in shells that aren't named, such as most elements' outer s, or in no orbital, as between the atoms. At the conduction-band bottom it is so large that the named shells are a poor description. Most metals' empty p shells aren't projected on, so their neighbours' counts and shares take in part of that weight."]}, "run_times": {"this_property": ["Our DFT code, r²SCAN+U single point with density of states (11 atoms, 180 k-points, 1,960-point k-mesh for the density of states): 47 s on 16 vCPUs (Intel Xeon)."]}}